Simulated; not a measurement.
{"formula": "NaCu2NpCl8", "space_group": "P-1", "property": "relaxed structure and formation energy", "method": {"name": "r²SCAN+rVV10", "program": "dft", "known_error": "On compounds of Pa to Cm in our tests, with or without rVV10, it missed over 50 measured formation enthalpies by 0.07 to 0.08 eV per atom and 147 volumes by 2.2% on average."}, "notes": ["A learned potential took the relaxation's first steps, and DFT finished it. No distortion of lower symmetry was looked for, except any that an order of spins or orbitals brings, so the crystal may be unstable against one.", "The values with spin–orbit coupling rest on a further run, with no atom moved and the spins started along c. All the others leave it out. With Pa to Cm we haven't tested the coupling's effect on the formation energy against measurement, and it can differ much between functionals and between programs.", "The hull is built from a list of measured and predicted phases of these elements, in the same method. Most of those were relaxed by a learned potential and then loosely by DFT, which in a few left the potential's cell as it was.", "In our tests the cohesive energies of 22 transition metals missed by 0.4 eV per atom on average, and a compound carries its elements' errors in proportion.", "In our tests the cohesive energies of Th to Cm missed by up to 1 eV per atom.", "A label such as Cl1 counts that element's sites, in the structure's order.", "The formation energy is relative to bcc Na, fcc Cu, α-Np and Cl₂ molecules.", "Our list of phases has no other structure of this formula, so none was compared.", "r²SCAN binds monovalent Cu in halides too weakly against divalent Cu and the metal, by 0.3 to 0.5 eV for each Cu atom in our tests against measurement. So it makes the real CuCl, CuBr and CuI unstable, and halides with less Cu too stable.", "A partly filled 5f shell has several states in r²SCAN, and a calculation can end in one that is up to 0.1 eV per atom above the lowest, with another gap and another ranking of the magnetic orders.", "The moments on neptunium are the spins alone, without the orbital moment, which opposes the spin and is usually as large or larger. The real moments on neptunium, and their order, may be quite different, or they may vanish.", "Neptunium has no stable isotope, so this crystal is radioactive.", "r²SCAN+rVV10 can choose the wrong magnetic order, or give one to a crystal that really has none."], "structure": {"cell": {"a": 6.201, "b": 6.475, "c": 8.12, "alpha": 71.95, "beta": 89.78, "gamma": 76.03}, "sites": [["Na", "1a", 0, 0, 0], ["Cu", "2i", 0.4551, 0.3561, 0.1702], ["Np", "1b", 0, 0, 0.5], ["Cl", "2i", 0.1033, 0.2313, 0.6783], ["Cl", "2i", 0.1033, 0.2593, 0.2003], ["Cl", "2i", 0.4087, 0.7433, 0.5513], ["Cl", "2i", 0.4354, 0.7297, 0.0672]], "relaxed_in": "r²SCAN+rVV10", "before_relaxation": {"source": "a calculated one from the Alexandria database", "space_group": "P-1", "cell": {"a": 6.47, "b": 6.793, "c": 8.341, "alpha": 71.64, "beta": 89.57, "gamma": 79.72}, "sites": [["Na", "1a", 0, 0, 0], ["Cu", "2i", 0.4609, 0.3658, 0.1711], ["Np", "1b", 0, 0, 0.5], ["Cl", "2i", 0.1156, 0.2153, 0.6714], ["Cl", "2i", 0.146, 0.229, 0.2213], ["Cl", "2i", 0.3599, 0.7437, 0.572], ["Cl", "2i", 0.3922, 0.7271, 0.0525]]}}, "values": {"formation_energy_eV_per_atom": -1.565, "energy_above_hull_meV_per_atom": 39, "cohesive_energy_eV_per_atom": 3.63, "band_gap_eV": 0.29, "gap_is_direct": false, "least_direct_gap_eV": 0.4, "density_g_per_cm3": 3.71, "volume_Å3_per_atom": 24.99, "magnetic_order": "ferrimagnetic", "kind_of_order_is_decided_in_this_method": true, "net_moment_μB_per_formula_unit": 2.0, "formation_energy_with_spin_orbit_eV_per_atom": -1.563, "band_gap_with_spin_orbit_eV": 0.28, "dimensions_of_bonding": 3, "is_polar": false, "nearest_neighbours_Å": {"Cu–Cl": 2.23, "Np–Cl": 2.56, "Na–Cl": 2.74}, "neighbours": {"Na": "6 Cl (2 at 2.74, 2 at 2.79 and 2 at 2.85 Å) [NaCl₆ octahedron, angles 79 to 101°]", "Cu": "4 Cl at 2.23 to 2.40 Å [CuCl₄, with angles of 98 to 137°]", "Np": "6 Cl (2 at 2.56, 2 at 2.63 and 2 at 2.67 Å) [NpCl₆ octahedron, angles 86 to 94°]", "Cl1": "1 Np at 2.56 Å and 1 Na at 2.74 Å", "Cl2": "1 Cu at 2.40 Å, 1 Np at 2.67 Å and 1 Na at 2.85 Å", "Cl3": "1 Cu at 2.26 Å and 1 Np at 2.63 Å", "Cl4": "2 Cu at 2.23 and 2.27 Å (82° apart) and 1 Na at 2.79 Å"}, "shortest_distances_of_other_pairs_Å": {"Cu–Cu": 2.95}, "lowest_mixture_of_other_formulas": [{"formula": "CuCl2", "space_group": "C2/m", "share_of_atoms": 0.5, "formation_energy_eV_per_atom": -0.804, "structure_is_from": "the Materials Project"}, {"formula": "NpCl3", "space_group": "P6_3/m", "share_of_atoms": 0.333, "formation_energy_eV_per_atom": -2.533, "structure_is_from": "the Materials Project"}, {"formula": "NaCl", "space_group": "Fm-3m", "share_of_atoms": 0.167, "formation_energy_eV_per_atom": -2.147, "structure_is_from": "the Materials Project"}], "energy_above_that_mixture_meV_per_atom": 39}, "notes_on_the_results": {"notes": ["Through its 6 Cl, Na shares edges with 2 Np, and corners with 6 Cu. Through its 4 Cl, Cu shares an edge with 1 Cu, and corners with 3 Na and 2 Np. Through its 6 Cl, Np shares edges with 2 Na, and corners with 4 Cu.", "The band gap is indirect, from the zone-boundary point k = (0.5, 0.5, 0.5) to the zone-boundary point k = (0, 0.5, 0). Both edges of the gap belong to the majority spin. The least direct gap within one spin lies at the zone-boundary point k = (0.5, 0.5, 0.5). r²SCAN puts the filled 5f levels of neptunium too high and the empty ones too low, so the real gap may be much wider than r²SCAN's, as it was by 1.5 to 2 eV in our tests of three dioxides. Here k is in the reciprocal axes of the conventional cell.", "Spin–orbit coupling changes the gap by at most a third, and on average narrows the direct gaps by under a third of the least one, so the bands are taken not to be inverted by it."]}, "run_times": {"relaxation_and_ground_state": ["The learned potential PET-OMat, first guess at the structure, which DFT may not use (12 atoms): 10 s on 4 vCPUs (AMD EPYC).", "r²SCAN+rVV10 single point, 23 runs (spin-polarised): from 18 s (12 atoms, 48 k-points, light settings) to 7.3 min (24 atoms, 24 k-points, light settings) on 16 vCPUs, summing to 35 min.", "r²SCAN+rVV10 single point (12 atoms, 48 k-points, light settings): 9.4 min on 4 vCPUs (Intel Xeon).", "r²SCAN+rVV10 relaxation, 2 runs (12 atoms, 72 k-points, spin-polarised): 1.7 min (2 steps) and 4.8 min (10 steps) on 16 vCPUs (AMD EPYC).", "r²SCAN+rVV10 single point with band energies, 4 runs (12 atoms, spin-polarised): from 2.1 min (140 k-points, bands at 60 k-points) to 6.7 min (140 k-points, bands at 263 k-points) on 16 vCPUs, summing to 15 min.", "r²SCAN+rVV10+SOC single point with band energies, 2 runs (12 atoms, 48 k-points): 6.1 min (bands at 16 k-points) and 12 min (with a search for the band edges over many further k-points) on 16 vCPUs (Intel Xeon).", "Together these used 21 vCPU-hours."]}}